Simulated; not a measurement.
{"material": "amorphous Zr₇₇Si₂₃ oxide", "family": "amorphous high-κ oxides", "design": {"base": "Zr", "second": "Si", "second_percent": 23, "third": null, "third_percent": 0, "fourth": null, "fourth_percent": 0, "nitrogen": 0}, "nominal_atomic_percent": {"O": 66.67, "Si": 7.67, "Zr": 25.67}, "method": "One cell of this glass, which learned potentials quenched from the melt and DFT then relaxed. One cell's values scatter about the glass's. Springs kept the hot anions from pairing. So fast a quench leaves more disorder than a real glass has, and the composition may really crystallise or unmix. VASP then calculated the cells in r²SCAN+rVV10 at one k-point, without spin. A cell counts as relaxed if no force is over 0.15 eV/Å. A learned potential proposes how the ions follow a strain or a field, and directions in which it slides are pinned. That can leave one cell's modulus a fifth too high. The moduli are Voigt's averages, an upper bound. Neighbours are counted within 1.32 times the cation's usual distance to its three nearest anions, and their means are over the cations. The mean bond length averages each kind of bond's median. The formation energy is from the elements' crystals and molecules, whose runs had their own cutoff and k-meshes, with no correction. The electrons' responses are plain r²SCAN's. The spectrum is of independent electrons on a finer mesh, with the empty bands raised by HSE06's shift. Tauc's line is fitted where α is 30,000 to 200,000 per cm, and no gap is given where it ends well below the cells' lowest transitions. The index is at 633 nm, from ε∞ in a finite field, with that spectrum's dispersion.", "check_against_measurements": {"summary": "Against measurements on dense films and bulk glasses of oxides and oxynitrides, this method's mean error, and its root-mean-square error in a change, were: density 1% low and 5% (45 cases); Young's modulus 18% low and 21% (29 cases); index 1% high and 3% (34 cases); dielectric constant κ 3% low and 37% (76 cases); Tauc gap 13% low and 23% (31 cases, and 1 with no value). Over amorphous materials of all sorts, they were 1% high and 2% for 50 bond lengths, and 1% high and 13% for 53 coordination numbers. No formation energy or thermal conductivity was compared.", "properties": {"density": {"bar": "met", "least_change_taken_as_resolved": "12%"}, "Young's modulus": {"bar": "missed, with an error in a change of 21% (23% among films), against a bar of 11% and 64% for predicting no change", "least_change_taken_as_resolved": "26%"}, "refractive index": {"bar": "missed, with an error in a change of 4.1% among films, against a bar of 3.5% and 19% for predicting no change", "least_change_taken_as_resolved": "7%"}, "dielectric constant κ": {"bar": "missed, with an error in a change of 37% (45% among films), against a bar of 15% and 90% for predicting no change", "least_change_taken_as_resolved": "57%"}, "Tauc gap": {"bar": "missed, with an error in a change of 23%, against a bar of 9% and 39% for predicting no change", "least_change_taken_as_resolved": "26%"}, "mean bond length": {"bar": "missed, with an error in a change of 2.7% among films, against a bar of 2% and 22% for predicting no change", "least_change_taken_as_resolved": "4%"}, "mean coordination number": {"bar": "missed, with an error in a change of 13% (15% among films), against a bar of 10% and 69% for predicting no change", "least_change_taken_as_resolved": "17%"}}}, "known_limit": "In the comparison with measurements, five of nine films with much La or Zr had a calculated κ of 1.6 to 1.8 times the measured one, though two of LaLuO₃ had a third too little. So a rise in κ that comes from adding either may not be real.", "atoms_in_the_cell": {"O": 68, "Si": 8, "Zr": 26}, "density_g_per_cm3": 4.765, "youngs_modulus_gpa": 125.861, "mean_coordination": 5.853, "mean_bond_length_angstrom": 2.044, "formation_energy_ev_per_atom": -3.474, "static_dielectric_constant": 18.459, "refractive_index": 2.04, "tauc_gap_ev": 5.198, "bulk_modulus_gpa": 112.693, "shear_modulus_gpa": 47.897, "electronic_dielectric_constant": 4.035, "hse06_gap_between_levels_at_gamma_ev": 5.071, "failures": [], "structure_from_the_learned_potential": {"cubic_cell_side_angstrom": 10.891, "positions_angstrom": {"O": [[5.245, 8.979, 10.095], [9.459, 0.261, 8.148], [2.303, 5.901, 6.442], [4.973, 6.832, 5.794], [1.826, 2.433, 9.05], [3.499, 9.091, 2.72], [5.826, 1.726, 0.856], [3.031, 4.043, 4.723], [0.771, 5.346, 4.272], [8.597, 2.746, 3.181], [3.448, 8.872, 5.278], [9.323, 5.765, 10.175], [7.079, 2.745, 7.768], [4.447, 1.812, 8.81], [2.35, 10.739, 8.572], [10.653, 7.729, 1.083], [7.355, 4.897, 1.687], [0.848, 3.727, 6.32], [0.976, 5.44, 9.462], [10.5, 8.374, 7.563], [3.182, 6.832, 8.819], [3.433, 4.194, 8.363], [4.604, 9.542, 7.696], [7.554, 3.583, 10.48], [5.686, 6.677, 2.699], [10.043, 3.824, 8.422], [4.987, 3.733, 3.163], [3.061, 1.153, 0.759], [9.143, 3.413, 6.093], [5.154, 4.198, 6.03], [7.419, 0.357, 3.093], [10.111, 4.942, 2.025], [10.429, 5.905, 6.903], [6.246, 9.438, 1.779], [6.752, 2.199, 4.997], [2.079, 8.672, 7.359], [0.652, 10.776, 6.542], [0.733, 1.261, 1.951], [9.183, 8.496, 5.133], [3.061, 8.557, 0.256], [8.844, 1.339, 0.953], [1.221, 9.616, 1.38], [9.966, 10.115, 3.188], [4.567, 0.291, 5.452], [6.902, 7.182, 0.313], [8.363, 7.162, 2.607], [6.981, 0.392, 9.777], [5.861, 5.645, 8.709], [1.834, 6.564, 0.978], [4.51, 6.201, 0.336], [7.905, 5.746, 6.983], [4.874, 3.824, 10.656], [3.095, 1.979, 6.63], [1.133, 8.191, 3.996], [6.863, 8.27, 7.064], [3.147, 6.669, 3.608], [8.97, 0.793, 5.118], [1.797, 10.755, 4.386], [10.589, 3.456, 10.869], [7.04, 5.334, 4.302], [8.369, 8.408, 9.136], [3.743, 1.535, 3.222], [8.631, 9.543, 0.955], [6.823, 10.765, 6.997], [6.578, 8.77, 4.327], [2.471, 3.744, 0.817], [0.243, 0.354, 10.308], [1.041, 8.423, 9.775]], "Si": [[10.444, 4.651, 9.75], [2.799, 8.217, 3.94], [1.737, 4.738, 5.396], [1.384, 8.172, 0.519], [3.168, 2.57, 8.171], [7.975, 1.555, 4.05], [10.303, 4.242, 6.88], [7.199, 6.033, 2.836]], "Zr": [[8.86, 3.466, 1.335], [6.632, 9.525, 8.688], [5.471, 9.24, 5.806], [0.306, 10.167, 8.469], [4.696, 5.517, 4.211], [4.222, 2.751, 1.547], [1.156, 6.956, 7.849], [8.821, 7.61, 0.058], [4.398, 5.794, 7.402], [8.099, 9.109, 3.239], [3.289, 8.989, 9.147], [0.478, 6.242, 2.548], [6.186, 2.29, 9.584], [4.912, 8.092, 1.144], [1.343, 2.045, 0.022], [8.264, 1.217, 6.984], [8.732, 7.538, 6.958], [10.315, 10.774, 1.225], [7.244, 4.202, 6.087], [2.438, 0.081, 2.479], [2.763, 10.633, 6.432], [10.87, 9.727, 4.9], [6.37, 5.305, 10.595], [4.493, 2.31, 4.952], [3.017, 5.189, 10.384], [7.088, 0.207, 0.999]]}}, "structure_relaxed_by_dft": {"cubic_cell_side_angstrom": 10.869, "positions_angstrom": {"O": [[5.253, 8.999, 10.102], [9.419, 0.269, 8.177], [2.296, 5.901, 6.418], [4.973, 6.801, 5.77], [1.771, 2.428, 9.013], [3.473, 9.08, 2.713], [5.808, 1.722, 0.864], [3.023, 4.04, 4.693], [0.738, 5.341, 4.271], [8.59, 2.746, 3.173], [3.471, 8.852, 5.266], [9.302, 5.739, 10.143], [7.039, 2.739, 7.742], [4.401, 1.81, 8.809], [2.338, 10.73, 8.586], [10.618, 7.732, 1.08], [7.35, 4.887, 1.674], [0.851, 3.717, 6.307], [0.976, 5.429, 9.417], [10.542, 8.436, 7.33], [3.177, 6.833, 8.8], [3.411, 4.195, 8.349], [4.637, 9.556, 7.699], [7.535, 3.563, 10.449], [5.686, 6.659, 2.674], [10.01, 3.791, 8.401], [5.004, 3.712, 3.155], [3.051, 1.133, 0.763], [9.122, 3.398, 6.075], [5.133, 4.186, 6.021], [7.426, 0.345, 3.092], [10.089, 4.931, 1.988], [10.415, 5.894, 6.923], [6.24, 9.415, 1.804], [6.758, 2.185, 4.995], [2.13, 8.68, 7.327], [0.655, 10.819, 6.561], [0.726, 1.261, 1.964], [9.099, 8.468, 5.113], [3.036, 8.543, 0.231], [8.822, 1.317, 0.949], [1.218, 9.587, 1.393], [9.967, 10.045, 3.225], [4.587, 0.299, 5.44], [6.905, 7.188, 0.279], [8.38, 7.132, 2.606], [6.958, 0.406, 9.743], [5.855, 5.607, 8.685], [1.811, 6.554, 0.97], [4.503, 6.208, 0.326], [7.902, 5.73, 6.971], [4.857, 3.825, 10.64], [3.086, 1.98, 6.617], [1.125, 8.167, 4.043], [6.825, 8.213, 7.086], [3.136, 6.656, 3.586], [8.979, 0.788, 5.119], [1.79, 10.689, 4.42], [10.569, 3.432, 10.838], [7.032, 5.319, 4.294], [8.447, 8.404, 9.066], [3.698, 1.549, 3.23], [8.606, 9.514, 0.94], [6.864, 10.708, 6.954], [6.555, 8.701, 4.32], [2.46, 3.729, 0.807], [0.23, 0.335, 10.32], [0.97, 8.391, 9.731]], "Si": [[10.431, 4.63, 9.72], [2.79, 8.2, 3.943], [1.73, 4.731, 5.374], [1.368, 8.159, 0.501], [3.13, 2.574, 8.155], [7.98, 1.549, 4.045], [10.282, 4.226, 6.868], [7.201, 6.016, 2.831]], "Zr": [[8.838, 3.441, 1.312], [6.642, 9.512, 8.668], [5.476, 9.217, 5.796], [0.292, 10.177, 8.472], [4.685, 5.499, 4.186], [4.206, 2.75, 1.549], [1.163, 6.978, 7.809], [8.824, 7.597, 0.029], [4.389, 5.793, 7.386], [8.076, 9.084, 3.238], [3.308, 9.002, 9.123], [0.432, 6.25, 2.551], [6.151, 2.295, 9.561], [4.895, 8.091, 1.144], [1.337, 2.016, 0.025], [8.262, 1.236, 6.977], [8.712, 7.524, 6.946], [10.286, 10.729, 1.278], [7.219, 4.196, 6.08], [2.422, 0.089, 2.509], [2.754, 10.62, 6.411], [10.822, 9.662, 5.002], [6.363, 5.299, 10.578], [4.493, 2.299, 4.951], [3.001, 5.19, 10.363], [7.063, 0.198, 0.984]]}}, "run_times": ["melt and quench on the learned potential PET-MAD-S 1.6 (with VASP's single points, to correct its pressure), 6 runs (99 to 102 atoms): 4,389 to 7,127 s each on 4 vCPUs (AMD EPYC, Intel Xeon).", "r²SCAN+rVV10 relaxation in VASP, 6 runs (99 to 102 atoms): 283 to 788 s each on 16 vCPUs (AMD EPYC, Intel Xeon).", "r²SCAN response to a field in VASP, 4 runs (99 to 102 atoms): 1,019 to 4,152 s each on 16 vCPUs (AMD EPYC, Intel Xeon).", "r²SCAN+rVV10 force constants in VASP, 4 runs (99 to 102 atoms): 545 to 975 s each on 16 vCPUs (AMD EPYC).", "r²SCAN+rVV10 elastic constants in VASP, 6 runs (99 to 102 atoms): 671 to 5,325 s each on 16 vCPUs (AMD EPYC, Intel Xeon).", "HSE06 levels in VASP, 4 runs (99 to 102 atoms): 282 to 340 s each on 16 vCPUs (AMD EPYC).", "r²SCAN optical spectrum in VASP, 4 runs (99 to 102 atoms): 552 to 1,048 s each on 16 vCPUs (AMD EPYC, Intel Xeon)."]}